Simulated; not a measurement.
{"step": "NO* → N* + O*", "face": "ZrSi₂(021)", "about": "Part of a network of reactions for the thermal atomic layer deposition of ZrSi2 on itself. The slab was cut from the crystal at rev-vdW-DF2's lattice (a = 3.698, b = 14.789, c = 3.674 Å), and is 8.9 Å thick, with its lowest 56% of atoms held and Si outermost. In rev-vdW-DF2 it had the lowest surface energy, by only 2.8%, of 36 endings of 9 low-index faces that aren't polar, each in its smallest cell, at chemical potentials midway between those of the film's equilibria with its two neighbouring solids. In rev-vdW-DF2's tests of this slab with Cl, CO and an adatom, a finer k-mesh than the energies' moved an energy of adsorption by up to 0.02 eV (1.3%), a wider cell (where the site was the same) by 0.03 eV (2.3%), and more held layers by 0.10 eV (7.1%), where the percentages are of those energies' mean size. By rev-vdW-DF2's static energies this ending would take up more Si even at the film's Si-poor limit, so a lone fragment here binds to a face that would probably be partly covered.", "method": "Plane-wave PAW DFT in our DFT code. rev-vdW-DF2 made the structures and vibrations, from starts that learned potentials proposed, and r²SCAN+rVV10, optB88-vdW and RPBE are single points on those structures. optB88-vdW is close kin to rev-vdW-DF2, so their agreement shows little, and RPBE has no dispersion, so it binds large fragments too weakly. A star marks what is adsorbed. Each fragment is alone in its cell on a clean face, where a film that grows is crowded and rough. Energies are electronic, with no zero-point energy unless they say so. The slab is Zr18Si36, with its lowest 30 atoms held, in a cell of 0.92 nm² by 22.5 Å, with a dipole correction. Its k-mesh is 2×2 shifted for structures and 3×3 for energies, which are extrapolated from a Gaussian smearing of 0.2 eV. Each energy had a search for lower electronic states. rev-vdW-DF2's also tested for a magnet, and the other methods have spin only where it found one. Wavenumbers are with the slab held still, so by the reduced mass the stretch of a bond to one of its atoms is too low, by up to about half where that atom is much the lighter. Reactants and products are each at their lowest found, and apart, from runs that aren't among those timed here. Atoms count as bonded within 1.22 times the sum of their covalent radii plus 0.1 Å, and hollows of different stacking aren't told apart.", "search": "The learned potential PET-MAD began 18 scans and 40 guesses with the bonds half made, and refined the lowest, which it also tried at 24 other places. Another learned potential climbed from 32 copies of the lowest tops. DFT tried 3 of the lowest paths, and a lower one may exist. Moves between sites and conformers are taken to be faster than the step. One calculator jumped between all these structures, which is the likely cause of any warning on its trajectory's energy.", "known_errors": ["Against 15 barriers of small molecules on Ru, Rh, Ir and NiAl, derived from measurements (three are those of functionals that match molecular beams, one of them RPBE), the mean absolute error was 0.41 eV (46% of the mean size) in rev-vdW-DF2, 0.50 (55%) in r²SCAN+rVV10, 0.35 (39%) in optB88-vdW and 0.16 (18%) in RPBE. On average rev-vdW-DF2 put the 7 from the gas 0.56 eV (77%) too low, the 5 splittings on the surface 0.29 eV (31%) too low and the 3 recombinations 0.28 eV (22%) too high. In rev-vdW-DF2, 29 differences between them of over 0.2 eV (0.87 on average) were 58% off, and 86% had the right sign. So rev-vdW-DF2 missed our pass mark (0.2 eV and 25%, with differences under 50% off and 85% right in sign). RPBE met it. Trends between faces are barely tested. No measured case had a halogen, a precursor or a large ligand, or was on Mo or a silicide.", "A random 162 steps were searched again on PET-MAD alone, about three times as hard and from another seed. In rev-vdW-DF2 its top was over 0.1 eV lower (about 14% of a typical barrier) in 24, and that much higher in 11. Only 10 of the lower ones were converged saddles that lead to the products, and those were at most 0.5 eV lower.", "As a test of the program alone, VASP made r²SCAN+rVV10 single points on the same structures for 1099 steps of smaller fragments without spin. Its barriers differed from our DFT code's by a mean 0.004 eV (0.6% of their mean size), and by at most 0.03."], "outcome": "In DFT a rough band between a minimum of the reactants and one of the products showed no saddle above both, so the top is the highest minimum on it.", "top_above_the_reactants_eV": {"rev-vdW-DF2": 0.18, "r²SCAN+rVV10": 0.2, "optB88-vdW": 0.21, "RPBE": 0.23, "range": "0.05 eV, 24% of their mean size (0.03 eV without RPBE)"}, "reaction_energy_eV": {"rev-vdW-DF2": -3.23, "r²SCAN+rVV10": -3.33, "optB88-vdW": -3.26, "RPBE": -3.15, "range": "0.18 eV, 6% of their mean size (0.10 eV without RPBE)", "signs": "agree"}, "rates": {"about": "By transition-state theory, at kT/h over the highest in free energy of the top and the two sides, with no tunnelling, diffusion or count of equivalent paths. Where two fragments meet, a constant is per site, and is to be multiplied by both coverages. The adsorbate's atoms vibrate harmonically on a rigid slab, with imaginary modes and those under 50 cm⁻¹ raised to that, which understates the entropy of what is loosely bound.", "°C": [200, 300, 400], "forward": {"rev-vdW-DF2_zero_point_change_to_the_top_eV": 0.01, "rev-vdW-DF2_prefactor_over_the_top_at_300_°C_per_s": "1.1e+13", "log10_rate_constant_per_s": {"rev-vdW-DF2": [11.0, 11.4, 11.7], "r²SCAN+rVV10": [10.8, 11.3, 11.6], "optB88-vdW": [10.7, 11.2, 11.5], "RPBE": [10.4, 11.0, 11.3], "range": [0.6, 0.4, 0.4], "range_without_RPBE": [0.3, 0.2, 0.2]}}, "backward": {"rev-vdW-DF2_zero_point_change_to_the_top_eV": -0.01, "rev-vdW-DF2_prefactor_over_the_top_at_300_°C_per_s": "1.5e+13", "log10_rate_constant_per_s": {"rev-vdW-DF2": [-23.1, -16.7, -12.2], "r²SCAN+rVV10": [-24.5, -17.8, -13.2], "optB88-vdW": [-23.8, -17.3, -12.7], "RPBE": [-22.9, -16.5, -12.0], "range": [1.6, 1.3, 1.2], "range_without_RPBE": [1.4, 1.1, 1.0]}}}, "in_rev-vdW-DF2": {"apart": {"NO*": "N to 1 Si and 2 Zr; O to 1 Si and 1 Zr", "N*": "N to 2 Si and 2 Zr", "O*": "O to 1 Si and 2 Zr"}, "along_the_path": {"before": {"eV_against_the_top_on_the_structures_mesh": 0.0, "parting_N1–O2_Å": 1.5, "bonded": "N to 1 Si and 2 Zr; O to 1 Si and 1 Zr"}, "top": {"eV_against_the_top_on_the_structures_mesh": 0.0, "parting_N1–O2_Å": 1.5, "bonded": "N to 1 Si and 2 Zr; O to 1 Si and 1 Zr"}, "after": {"eV_against_the_top_on_the_structures_mesh": -2.63, "parting_N1–O2_Å": 2.72, "bonded": "N to 2 Si and 2 Zr; O to 2 Si and 2 Zr"}}, "at_the_top": {"bonds_to_the_slab_Å": {"N1–Si(s)": [1.75], "N1–Zr(s)": [2.17, 2.4], "O2–Si(s)": [1.81], "O2–Zr(s)": [2.29]}, "own_bonds_Å": {"N1–O2": 1.5}, "bader_charge_e": -2.19, "bader_charges_e": {"N1": -1.23, "O2": -0.96}, "work_function_eV": {"clean": 4.95, "with_it": 4.85}, "d_band_centre_of_the_bonded_atoms_when_clean_eV": 1.29, "largest_move_of_a_slab_atom_Å": 0.42, "wavenumbers_cm-1": "240 276 325 425 599 681", "structure_Å": "N1 0.00 0.00 -0.06; O2 1.27 0.19 0.72; Zr(s) 1.61 1.32 -1.25; Zr(s) -0.38 -1.74 -1.30; Si(s) -1.21 1.27 -0.15; Si(s) 2.29 -1.18 0.13"}}, "notes": ["Another path has a saddle in rev-vdW-DF2, at +0.19 eV from this top."], "notes_on_the_results": {"doubts": ["NO* moves an atom of the slab by 1.09 Å, so it doesn't simply lie on the face as that was cut."]}, "run_times": ["a search for a fragment's poses with the learned potential PET-MAD (56 atoms): 85 s on 16 vCPUs (AMD EPYC).", "a search for a step's saddles with the learned potential PET-MAD (56 atoms): 840 s on 16 vCPUs (Intel Xeon).", "rev-vdW-DF2 search for a saddle and its ends in our DFT code, with the learned potential PET-MAD choosing the steps, 2 runs (56 atoms): 261 to 487 s each on 16 vCPUs (AMD EPYC).", "rev-vdW-DF2 relaxation of a slab in our DFT code (54 atoms): 18 s on 16 vCPUs (AMD EPYC).", "rev-vdW-DF2 single point on a slab in our DFT code, with a search for lower electronic states, 3 runs (54 to 56 atoms): 11 to 236 s each on 16 vCPUs (AMD EPYC, Intel Xeon).", "r²SCAN+rVV10 single point on a slab in our DFT code, with a search for lower electronic states, 2 runs (54 to 56 atoms): 40 to 167 s each on 16 vCPUs (AMD EPYC, Intel Xeon).", "optB88-vdW single point on a slab in our DFT code, with a search for lower electronic states, 2 runs (54 to 56 atoms): 39 to 50 s each on 16 vCPUs (Intel Xeon).", "RPBE single point on a slab in our DFT code, with a search for lower electronic states, 2 runs (54 to 56 atoms): 12 to 70 s each on 16 vCPUs (AMD EPYC, Intel Xeon).", "searches for saddles and their ends with a learned potential, and not DFT (56 atoms): 22 s on one shared H100.", "rev-vdW-DF2 force constants of an adsorbate by finite differences in our DFT code (56 atoms): 175 s on 16 vCPUs (Intel Xeon)."]}